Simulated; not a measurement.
{"formula": "FeIBr5", "space_group": "C2/c", "property": "magnetic ground state among collinear orders", "method": {"name": "r²SCAN+U+rVV10 (U = 2.5 eV on Fe)", "program": "dft", "known_error": "On oxides and halides with a U in our tests, it told rightly whether a magnet has a net moment or is an antiferromagnet in 158 of 184, missed measured ordered moments by 0.3 μB on average, and gave an order to 10 of 11 that really have none. Its competing phases and elements may have used any of our builds. Put on one zero, their energies agreed within 0.13 meV per atom in nine of ten, but about one magnetic run in fifty ended in another state."}, "notes": ["The moments are spins alone, and a site's is that within a sphere whose radius is about 0.4 of its atom's shortest bond.", "A label such as Br2 counts that element's sites, in the structure's order.", "The values with spin–orbit coupling rest on a further run, with no atom moved and the spins started along c. All the others leave it out."], "caution": "Some of these results are doubtful; see the notes after them.", "structure": {"cell": {"a": 10.251, "b": 10.154, "c": 9.646, "beta": 108.63}, "sites": [["Fe", "4e", 0, 0.2384, 0.25], ["I", "4c", 0.25, 0.25, 0], ["Br", "4e", 0, 0.7341, 0.25], ["Br", "8f", 0.1311, 0.4025, 0.1642], ["Br", "8f", 0.1248, 0.1121, 0.4431]], "relaxed_in": "r²SCAN+U+rVV10 (U = 2.5 eV on Fe)", "starting_structure": "a calculated one from the Alexandria database"}, "values": {"magnetic_order": "antiferromagnetic", "kind_of_order_is_decided_in_this_method": true, "net_moment_μB_per_formula_unit": 0.0, "site_moments_μB": {"Fe": [3.81, -3.81], "I": [0.07, -0.07], "Br2": [0.08, -0.08], "Br3": [0.17, -0.17]}, "with_spin_orbit": {"sizes_of_spin_moments_μB": {"Fe": 3.82, "Br": {"from": 0.01, "to": 0.17}}}, "without_it_on_the_same_k_points": {"sizes_of_spin_moments_μB": {"Fe": 3.82, "Br": {"from": 0.01, "to": 0.17}}}, "list_of_orders": [{"order": "the ground state's order (spins opposed in none of the Fe–Fe pairs at 5.83 Å and all at 6.83 Å)", "energy_meV_per_magnetic_atom": -8.8}, {"order": "spins opposed in none of the Fe–Fe pairs at 5.83 Å and half at 6.83 Å", "energy_meV_per_magnetic_atom": -4.6}, {"order": "spins opposed in all of the Fe–Fe pairs at 5.83 Å and half at 6.83 Å", "energy_meV_per_magnetic_atom": -3.5}, {"order": "spins opposed in all of the Fe–Fe pairs at 5.83 Å and all at 6.83 Å", "energy_meV_per_magnetic_atom": -1.3}, {"order": "parallel spins", "energy_meV_per_magnetic_atom": 0}]}, "ground_state": {"method": "r²SCAN+U+rVV10", "program": "dft", "energy_above_hull_meV_per_atom": 109}, "notes_on_the_results": {"notes": ["By their coarse meshes of k-points, the list's energies can be several meV off.", "The crystal's relaxation moved far from the starting structure.", "Spins are parallel out to 5.81 Å, and opposed in all of the Fe–Fe pairs at 6.83 Å and in all at 7.18 Å. The spins form alternating (010) layers, 5.1 Å apart.", "This is the lowest state found from 16 collinear starts. The list's distances and energies, per Fe, are from rougher runs with fewer k-points, on the structure relaxed from parallel spins. With the two compared states relaxed and with the full k-points, this state lies 8.2 meV per Fe below parallel spins. The list leaves out further states, from +7.3 up.", "The electrons with a U may settle in several states, and this is the lowest that a search found in this cell.", "The crystal comes out as a metal with its U, which suits insulators: a U favours moments, and an order of charges or orbitals that would open a gap can be missed."]}}